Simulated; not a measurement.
{"formula": "Na14Fe2O9", "space_group": "P-1", "property": "orbital make-up of the electronic states", "method": {"name": "r²SCAN+U (U = 2.5 eV on Fe), with Löwdin's projections of the states", "program": "our DFT code", "known_error": "In our tests on eleven compounds of Cr to Ni, VASP's U, which acts on other orbitals than our DFT code's, gave the d states 1 to 9 points more of the valence edge, in one made the lowest empty state another band's, and moved the d states' centre up by up to 0.4 eV and the anion's p down by up to 0.6 in the five where those were compared, while another choice of orbitals often changes a share by 10 to 60% of itself."}, "notes": ["Our DFT code projects the states on free atoms' orbitals, made orthogonal by Löwdin's method, and our own script averages over energy, so counts and shares are approximate.", "A shell's centre is the mean energy of the middle 80% of its filled states, over all its element's atoms, and its marks are the means around their 10% and 90% points. Its count includes its share of the bonds, so a formally empty shell has one too.", "What a shell has below the lowest energy that is counted, as in the 2s bands of N, O and F, is left out, so its count can be short.", "Energies are from the valence-band top, and states are counted down to −12 eV. A shell may have gaps between its marks, so its centre is a mean and needn't be a level. Weight in a distant band can pull a mark far out, and the centre too.", "The U lowers the filled states of the shell that it acts on and raises the empty ones, so these figures depend on its size.", "The shares of the highest filled and the lowest empty state are means over any states that are degenerate with them. Those within 0.3 eV can differ, since a flatter band nearby can outweigh that state.", "The remaining notes are on the crystal's structure and ground state.", "In our tests on oxides, the gap in r²SCAN with a U missed measured ones by 0.5 eV on average, and was about as often too wide as too narrow.", "r²SCAN+U can choose the wrong magnetic order, or give one to a crystal that really has none."], "caution": "Some of these results are doubtful; see the notes after them.", "values": {"filled_shells": {"Fe 3d": {"electrons_per_atom": 6.2, "centre_eV": -3.69, "lower_mark_eV": -5.4, "upper_mark_eV": -0.5}, "O 2p": {"electrons_per_atom": 5.4, "centre_eV": -2.96, "lower_mark_eV": -4.3, "upper_mark_eV": -1.9}}, "shares_within_0.3_eV_of_the_valence_band_top_percent": {"Fe 3d": 78, "O 2p": 19, "the rest": 3}, "shares_within_0.3_eV_of_the_conduction_band_bottom_percent": {"O 2p": 5, "the rest": 94}, "shares_of_the_highest_filled_state_percent": {"Fe 3d": 76, "O 2p": 23, "the rest": 2}, "shares_of_the_lowest_empty_state_percent": {"the rest": 100}, "other_spins_edge_below_the_valence_band_top_eV": 1.39, "other_spins_edge_above_the_conduction_band_bottom_eV": 0.17, "top_and_bottom_have_opposite_spins": true}, "structure": {"cell": {"a": 6.564, "b": 6.624, "c": 9.269, "alpha": 89.15, "beta": 89.65, "gamma": 59.87}, "sites": [["Na", "2i", 0, 1.0015, 0.2521], ["Na", "2i", 0.0379, 0.6405, 0.0927], ["Na", "2i", 0.0638, 0.3131, 0.4068], ["Na", "2i", 0.3117, 0.6264, 0.4086], ["Na", "2i", 0.3225, 0.0374, 0.0914], ["Na", "2i", 0.3605, 0.6794, 0.9087], ["Na", "2i", 0.3782, 0.9309, 0.5909], ["Fe", "2i", 0.3324, 0.3309, 0.7394], ["O", "1a", 0, 0, 0], ["O", "2i", 0.0586, 0.2992, 0.6609], ["O", "2i", 0.3064, 0.6402, 0.6655], ["O", "2i", 0.3322, 0.3373, 0.9589], ["O", "2i", 0.3607, 0.9482, 0.3375]], "relaxed_in": "r²SCAN+U (U = 2.5 eV on Fe)", "starting_structure": "a calculated one from the Materials Project"}, "ground_state": {"method": "r²SCAN+U", "program": "our DFT code", "energy_above_hull_meV_per_atom": 45, "magnetic_order": "ferromagnetic", "kind_of_order_is_decided_in_this_method": false}, "notes_on_the_results": {"notes": ["The rest of the states lies in shells that aren't named, such as most elements' outer s, or in no orbital, as between the atoms. At the conduction-band bottom it is so large that the named shells are a poor description. Most metals' empty p shells aren't projected on, so their neighbours' counts and shares take in part of that weight.", "The remaining notes are on the crystal's structure and ground state.", "The magnetic order is undecided, since the lowest states are too close to rank with confidence.", "The gap depends on the order: in r²SCAN+U and on the same k-points, another state, with opposed spins and no net moment, has a gap that is 0.09 eV wider.", "The electrons with a U may settle in several states, and this is the lowest that a search found in this cell."]}, "run_times": {"this_property": ["Our DFT code, r²SCAN+U single point with density of states (25 atoms, 100 k-points, 600-point k-mesh for the density of states, spin-polarised): 4.4 min on 16 vCPUs (Intel Xeon)."]}}